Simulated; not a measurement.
{"property": "the formation energy of a kink in a step, from a kinked vicinal face", "crystal": "fcc Al", "terrace": "(100)", "step": "the step along [011]", "kinked_faces": "(11 -2 1)", "series": ["Kinks in the step along [011] on Al(100), by the kinks' spacing", "Kinks every 3 periods in the step along [011] between the (100) terraces of fcc crystals, by the crystal"], "method": "Plane-wave PAW DFT in VASP 6.6.1, in r²SCAN+rVV10, PBEsol, RPBE and LDA, with the dataset Al (made for PBE), a cutoff of 400 eV and 0.6 eV of first-order Methfessel–Paxton smearing, from which the energies are extrapolated to none. In rVV10, b is 11.95. PBEsol relaxed the atoms, keeping their symmetry, until no force passed 0.010 eV/Å, with rough real-space projectors and at least 27 k-points in the whole zone. Each method's energy is a single point on that structure, stretched to the method's own bulk lattice, on at least 81 k-points in PBEsol and as dense a mesh in the others. Each slab's energy includes a small correction for the truncation of its Ewald sum. The runs have no spin. There is no spin–orbit, zero-point or thermal term. No reconstruction was tried, though some real faces and edges have one.", "definitions": "At a kink a step moves sideways by one row of atoms. Its energy is that of a vicinal face with regularly kinked steps, less that of its terraces, from flat slabs, and less that of the same length of straight step, from a vicinal face with nearly the same terraces' width and thickness. It includes the kinks' interaction at this spacing. The distance between thermal kinks is an estimate for independent single kinks with no vibrational entropy: a × (1 + exp(ε/kT)/2), where a is the spacing of the edge's atoms and ε is the kink's energy. Each slab was cut from the bulk crystal with a centre of inversion, so that its two faces are alike, and no atom is held. Lengths are in Å, and atoms are listed from the outermost in. Neighbours are those within 3.41 Å as cut. An atom's move and the mean change in its distances to them are from the slab as cut.", "kink_energy_meV": {"r²SCAN+rVV10": 101, "PBEsol": 106, "RPBE": 85, "LDA": 102}, "changes_in_PBEsol's_kink_energy_in_numerical_checks": {"slabs about 18 Å thick in place of 24": "+4 meV (4%)", "a k-mesh about 1.25 times as coarse each way": "+4 meV (4%)"}, "mean_distance_between_thermal_kinks_nm": {"25 °C": {"r²SCAN+rVV10": 7.6, "PBEsol": 9.2, "RPBE": 4.2, "LDA": 7.9}, "200 °C": {"r²SCAN+rVV10": 2.0, "PBEsol": 2.2, "RPBE": 1.4, "LDA": 2.0}, "400 °C": {"r²SCAN+rVV10": 1.1, "PBEsol": 1.2, "RPBE": 0.9, "LDA": 1.1}}, "straight_step's_energy_at_this_thickness_meV_per_period": {"r²SCAN+rVV10": 127, "PBEsol": 117, "RPBE": 84, "LDA": 115}, "in_PBEsol": {"kinked_slabs": [{"kinks'_spacing_ang": 8.5, "terraces'_mean_width_ang": 10.4, "missing_neighbours_per_kink_beyond_the_straight_step's": 1.0, "fall_in_the_kink's_energy_by_relaxation_meV": 25, "face": "(11 -2 1)", "atoms": {"Al": 131}, "thickness_in_the_terrace's_layers": 11.9, "cell_ang": [[8.98, 0.0, 0.0], [1.796, 10.08, 0.0], [0.0, 0.0, 35.3]], "upper_face's_atoms_that_lack_neighbours": ["Al at 4.57 6.70 29.16; 6 neighbours; moved by +0.08 -0.11 -0.12; bonds -2.5%", "Al at 7.18 5.82 29.03; 7 neighbours; moved by -0.01 -0.10 -0.07; bonds -1.5%", "Al at 0.85 4.96 28.88; 7 neighbours; moved by -0.04 -0.08 -0.04; bonds -1.1%", "Al at 3.56 4.15 28.77; 8 neighbours; moved by -0.04 -0.01 +0.03; bonds +0.2%", "Al at 6.26 3.24 28.58; 8 neighbours; moved by -0.03 -0.04 +0.01; bonds +0.1%", "Al at 8.96 2.37 28.40; 8 neighbours; moved by -0.02 -0.03 +0.02; bonds -0.1%", "Al at 2.68 1.51 28.24; 8 neighbours; moved by -0.01 -0.01 +0.04; bonds +0.3%", "Al at 5.39 0.64 28.06; 8 neighbours; moved by +0.00 +0.00 +0.04; bonds +0.0%", "Al at 9.89 9.84 27.89; 8 neighbours; moved by +0.01 +0.00 +0.05; bonds +0.1%", "Al at 3.61 8.94 27.81; 9 neighbours; moved by +0.02 -0.02 +0.14; bonds +1.1%", "Al at 6.35 8.10 27.57; 10 neighbours; moved by +0.06 +0.02 +0.08; bonds +0.3%", "Al at 8.99 7.22 27.42; 10 neighbours; moved by +0.01 +0.02 +0.11; bonds +0.4%", "Al at 2.65 6.32 27.18; 11 neighbours; moved by -0.05 +0.00 +0.05; bonds +0.2%"]}], "straight_slab": {"terraces'_width_ang": 9.9, "face": "(7 -1 1)", "atoms": {"Al": 42}, "thickness_in_the_terrace's_layers": 12.0, "cell_ang": [[2.84, 0.0, 0.0], [1.42, 10.14, 0.0], [0.0, 0.0, 35.1]], "upper_face's_atoms_that_lack_neighbours": ["Al at 1.42 6.28 29.02; 7 neighbours; moved by +0.00 -0.09 -0.06; bonds -0.9%", "Al at 1.42 3.54 28.53; 8 neighbours; moved by +0.00 -0.03 +0.02; bonds +0.0%", "Al at 1.42 0.79 27.99; 8 neighbours; moved by +0.00 +0.00 +0.03; bonds +0.0%", "Al at 2.84 8.18 27.52; 10 neighbours; moved by +0.00 +0.02 +0.12; bonds +0.8%"]}}, "bulk_lattices_ang": {"r²SCAN+rVV10": {"a": 3.983}, "PBEsol": {"a": 4.016}, "RPBE": {"a": 4.061}, "LDA": {"a": 3.99}}, "run_times": ["r²SCAN+rVV10 fit of a bulk lattice, in VASP (1 atoms): 88 s on 16 vCPUs (AMD EPYC).", "PBEsol fit of a bulk lattice, in VASP (1 atoms): 15 s on 16 vCPUs (AMD EPYC).", "RPBE fit of a bulk lattice, in VASP (1 atoms): 16 s on 16 vCPUs (Intel Xeon).", "LDA fit of a bulk lattice, in VASP (1 atoms): 16 s on 16 vCPUs (AMD EPYC).", "PBEsol relaxation of a slab, in VASP, 4 runs (31 to 131 atoms): 209 to 2,351 s each on 32 vCPUs (AMD EPYC, Intel Xeon).", "r²SCAN+rVV10 single point of a slab, in VASP, 2 runs (42 to 131 atoms): 3,277 to 13,797 s each on 32 vCPUs (AMD EPYC, Intel Xeon).", "PBEsol relaxation of a slab, in VASP, 10 runs (4 to 13 atoms): 38 to 407 s each on 16 vCPUs (AMD EPYC, Intel Xeon).", "r²SCAN+rVV10 single point of a slab, in VASP, 10 runs (4 to 13 atoms): 90 to 606 s each on 16 vCPUs (AMD EPYC, Intel Xeon).", "PBEsol single point of a slab, in VASP, 6 runs (31 to 131 atoms): 232 to 6,754 s each on 32 vCPUs (AMD EPYC, Intel Xeon).", "PBEsol single point of a slab, in VASP, 10 runs (4 to 13 atoms): 47 to 262 s each on 16 vCPUs (AMD EPYC, Intel Xeon).", "RPBE single point of a slab, in VASP, 2 runs (42 to 131 atoms): 501 to 6,556 s each on 32 vCPUs (AMD EPYC, Intel Xeon).", "RPBE single point of a slab, in VASP, 10 runs (4 to 13 atoms): 33 to 192 s each on 16 vCPUs (AMD EPYC, Intel Xeon).", "LDA single point of a slab, in VASP, 2 runs (42 to 131 atoms): 450 to 6,185 s each on 32 vCPUs (AMD EPYC, Intel Xeon).", "LDA single point of a slab, in VASP, 10 runs (4 to 13 atoms): 27 to 302 s each on 16 vCPUs (AMD EPYC, Intel Xeon)."]}